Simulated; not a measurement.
{"formula": "La5Se5S", "space_group": "C2/m", "property": "plasma frequency and Fermi velocity", "method": {"name": "r²SCAN+rVV10", "program": "The DFT code and BoltzTraP2 26.3.1", "known_error": "In our tests on 28 metals, its plasma frequencies missed the measured ones by 13% in the median and were mostly too high, most of all in the magnets Fe and FeSn, at 1.7 and 2.6 times the measured."}, "notes": ["BoltzTraP2 interpolated the bands from 3818 irreducible k-points. The sums over the Fermi surface are at 300 K, without spin–orbit coupling. The plasma frequency is Drude's, unscreened. All electrons are taken to have one mean free path λ, which isn't calculated. Correlations that make electrons heavier are left out."], "structure": {"cell": {"a": 13.545, "b": 6.009, "c": 8.491, "beta": 108.33}, "sites": [["La", "2a", 0, 0, 0], ["La", "4i", 0.3384, 0, 0.6695], ["La", "4i", 0.3424, 0, 0.1699], ["Se", "2d", 0, 0.5, 0.5], ["Se", "4i", 0.1689, 0, 0.8355], ["Se", "4i", 0.1698, 0, 0.3331], ["S", "2b", 0, 0.5, 0]], "relaxed_in": "r²SCAN+rVV10", "starting_structure": "a calculated one from the Alexandria database"}, "values": {"plasma_frequency_eV": 3.38, "rms_fermi_velocity_1e5_m_per_s": 5.86, "resistivity_times_mean_free_path_1e-16_ohm_m2": 26.1, "lowest_plasma_frequency_eV": 2.72, "highest_plasma_frequency_eV": 3.98, "resistivity_times_mean_free_path_along_best_axis_1e-16_ohm_m2": 20.1, "resistivity_times_mean_free_path_along_worst_axis_1e-16_ohm_m2": 37.7}, "ground_state": {"method": "r²SCAN+rVV10", "program": "dft", "energy_above_hull_meV_per_atom": 45, "magnetic_order": "none"}, "notes_on_the_results": {"notes": ["The plasma frequency is 3.98 eV along b, 3.34 at 8° from the normal to the ab plane and 2.72 at 8° from a, with a root mean square of 3.38. On their own k-mesh, these sums have 0.38 states per eV and atom at the Fermi level.", "The resistivity times λ is 20.1 × 10⁻¹⁶ Ω m² along b, 25.7 at 7° from the normal to the ab plane and 37.7 at 7° from a, with a harmonic mean of 26.1."]}, "run_times": {"this_property": ["r²SCAN+rVV10 single point with band energies, 11 runs (11 atoms, 135 k-points): from 13 s (bands at 72 k-points) to 72 s (bands at 1,273 k-points) on 16 vCPUs (AMD EPYC), summing to 7.3 min.", "BoltzTraP2, band interpolation and Boltzmann transport, 4 runs (11 atoms): from 4 s (6 bands, 72 irreducible k-points) to 10 s (6 bands, 1,307 irreducible k-points) on 4 vCPUs (AMD EPYC), summing to 22 s.", "BoltzTraP2, band interpolation and Boltzmann transport (11 atoms, 6 bands, 3,818 irreducible k-points): 49 s on 32 vCPUs (Intel Xeon).", "Together these used 2.4 vCPU-hours."]}}